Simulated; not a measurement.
{"formula": "MgAsS2Br", "space_group": "C2/m", "property": "band gap", "method": {"name": "HSE06, without phonons or spin–orbit coupling, but for the values that name the coupling", "program": "dft", "known_error": "In our tests on 150 semiconductors to which it gave 1 to 4 eV, HSE06 missed the measured gap by 0.3 eV on average, and was up to about 1 eV too narrow in ionic ones."}, "notes": ["HSE06's band edges were sought on its k-mesh, at points where the ground state's bands lie at or near their edges, and where its own levels pointed to a narrower gap. So a place that symmetry doesn't fix is usually taken from those bands, and is only rough.", "Coordinates of k are in the reciprocal axes of the conventional cell."], "structure": {"cell": {"a": 12.539, "b": 3.672, "c": 9.572, "beta": 90.91}, "sites": [["Mg", "2a", 0, 0, 0], ["Mg", "2c", 0, 0, 0.5], ["As", "4i", 0.3003, 0, 0.1735], ["S", "4i", 0.0828, 0, 0.7594], ["S", "4i", 0.3591, 0, 0.951], ["Br", "4i", 0.3693, 0, 0.5828]], "relaxed_in": "r²SCAN+rVV10", "starting_structure": "a calculated one from the Open Quantum Materials Database"}, "values": {"band_gap_eV": 2.14, "gap_type": "direct", "valence_top_at": "near k = (0.64, 0, 0.04)", "conduction_bottom_at": "near k = (0.64, 0, 0.04)", "least_direct_gap_eV": 2.14, "band_gap_with_spin_orbit_eV": 2.12}, "ground_state": {"method": "r²SCAN+rVV10", "program": "dft", "energy_above_hull_meV_per_atom": 21, "band_gap_eV": 1.6, "magnetic_order": "none"}, "notes_on_the_results": {"notes": ["The gap with spin–orbit coupling is HSE06's, less the 0.02 eV that the coupling takes from the gap in r²SCAN on this structure."]}, "run_times": {"this_property": ["HSE06 single point with band energies (10 atoms, 48 k-points, bands at 4 k-points): 19 s on 16 vCPUs (Intel Xeon).", "r²SCAN single point, 2 runs (10 atoms): 6 s (40 k-points) and 13 s (160 k-points) on 4 vCPUs (Intel Xeon).", "r²SCAN single point with band energies (10 atoms, 40 k-points, bands at 105 k-points): 15 s on 16 vCPUs (Intel Xeon).", "r²SCAN single point with band energies, 3 runs (10 atoms, 40 k-points): from 12 s (bands at 49 k-points) to 15 s (bands at 15 k-points) on 4 vCPUs (Intel Xeon), summing to 39 s.", "r²SCAN+SOC single point with band energies (10 atoms, 40 k-points, with a search for the band edges over many further k-points): 10 s on 16 vCPUs (Intel Xeon).", "Together these used 16 vCPU-minutes.", "Of these, the runs added for a study of the band edges with spin–orbit coupling (methods run: r²SCAN, r²SCAN+SOC) used 11 vCPU-minutes.", "A calculation may also rest on runs that weren't added for it."]}}